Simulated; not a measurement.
{"formula": "Ba2BiInSe5", "space_group": "Cmc2_1", "property": "relaxed structure and ground state", "method": {"name": "vdW-DF-cx", "program": "VASP 6.6.1", "in_general": "The crystal is relaxed with density functional theory in VASP, a plane-wave PAW code, using vdW-DF-cx, a nonlocal van der Waals functional, with spin. DFT starts from a learned potential's guess (PET-MAD or PET-OMat) where that lies near the starting structure, and from the starting structure too where the guess goes far. A few collinear magnetic orders are tried wherever a moment survives, and the relaxation keeps the starting symmetry unless such an order lowers it. All this is at 0 K, for perfectly ordered crystals, without zero-point energy, spin–orbit coupling or a Hubbard U. VASP gives the energies, forces and stresses, and our own optimiser moves the atoms and the cell, with the stress corrected for the finite cutoff.", "caveats": ["Spin–orbit coupling, which is left out, may narrow or close this gap. In our tests on 266 insulators with bismuth, pooled over methods from PBE and r²SCAN to hybrids and G₀W₀, it took 0.45 eV off the gap in the median, and up to 1.7."]}, "structure": {"cell": {"a": 4.319, "b": 18.97, "c": 13.086}, "sites": [["Ba", "4a", 0, 0.1137, 0], ["Ba", "4a", 0, 0.1284, 0.3735], ["Bi", "4a", 0, 0.2168, 0.6645], ["In", "4a", 0, 0.4419, 0.2438], ["Se", "4a", 0, 0.0455, 0.6291], ["Se", "4a", 0, 0.2847, 0.0166], ["Se", "4a", 0, 0.3111, 0.3231], ["Se", "4a", 0, 0.3609, 0.6848], ["Se", "4a", 0, 0.4957, 0.9175]], "relaxed_in": "vdW-DF-cx", "starting_structure": "a measured one from the Crystallography Open Database", "before_relaxation": {"space_group": "Cmc2_1", "cell": {"a": 4.328, "b": 19.117, "c": 13.181}, "sites": [["Ba", "4a", 0, 0.1128, 0], ["Ba", "4a", 0, 0.1284, 0.3758], ["Bi", "4a", 0, 0.218, 0.6638], ["In", "4a", 0, 0.4408, 0.2426], ["Se", "4a", 0, 0.0444, 0.6325], ["Se", "4a", 0, 0.2837, 0.0185], ["Se", "4a", 0, 0.3123, 0.321], ["Se", "4a", 0, 0.3587, 0.6855], ["Se", "4a", 0, 0.4965, 0.9127]]}}, "values": {"volume_Å3_per_atom": 29.78, "density_g_per_cm3": 6.15, "formation_energy_eV_per_atom": -1.262, "band_gap_eV": 0.98, "least_direct_gap_eV": 1.14, "magnetic_order": "none"}, "measured": ["Measured at an unlisted temperature: a = 4.328 Å, b = 19.117 Å and c = 13.181 Å (Lin et al., Journal of Materials Chemistry, 2012; COD 7215114). The relaxed volume is 1.7% smaller. In the measured cell, the relaxed fractional coordinates put every atom within 0.07 Å of its measured place."], "notes_on_the_results": {"notes": ["Relaxed Ba₂BiInSe₅: space group Cmc2_1, 18 atoms in the primitive cell, 29.78 Å³ per atom, 6.15 g/cm³", "Neighbours: Ba1 and Ba2 have 8 Se at 3.25 to 3.70 Å. Bi has 6 Se at 2.75 to 3.28 Å [BiSe₆ octahedron, uneven bonds, angles 84 to 96°]. In has 4 Se (1 at 2.56, 2 at 2.64 and 1 at 2.69 Å) [InSe₄ tetrahedron, angles 95 to 118°]. Se1 has 2 In at 2.64 Å (110° apart), 1 Bi at 3.28 Å and 2 Ba at 3.46 and 3.70 Å. Se2 has 2 Bi at 2.90 Å (96° apart) and 3 Ba (1 at 3.25 and 2 at 3.30 Å). Se3 has 1 In at 2.69 Å, 2 Bi at 3.04 Å and 3 Ba (2 at 3.47 and 1 at 3.53 Å). Se4 has 1 Bi at 2.75 Å and 4 Ba (2 at 3.28 and 2 at 3.29 Å). Se5 has 1 In at 2.56 Å and 4 Ba (2 at 3.25 and 2 at 3.29 Å). The shortest Bi–In distance is 3.85 Å.", "Formation energy: −1.262 eV per atom, from bcc Ba (space group Im-3m), rhombohedral Bi (space group R-3m), tetragonal In (space group I4/mmm) and trigonal Se (space group P3_121).", "Magnetism: no moments survive from a start with parallel spins.", "Band gap (vdW-DF-cx): 0.98 eV, indirect, from a point near k = (0.27, 0.94, 0) to Γ. The least direct gap is 1.14 eV, at Γ. Spin–orbit coupling, which is left out, may narrow or close this gap. In our tests on 266 insulators with bismuth, pooled over methods from PBE and r²SCAN to hybrids and G₀W₀, it took 0.45 eV off the gap in the median, and up to 1.7. Here k is in the reciprocal axes of the conventional cell."]}, "run_times": {"this_calculation": ["VASP, vdW-DF-cx single point, 2 runs (18 atoms): 1.8 min (10 k-points, spin-polarised, light settings) and 3.2 min (81 k-points) on 32 vCPUs (Intel Xeon).", "The learned potential PET-OMat, finite-difference Hessian to precondition DFT's relaxation (18 atoms): 11 s on 4 vCPUs (AMD EPYC).", "VASP, vdW-DF-cx relaxation (18 atoms, 10 k-points, 4 steps): 4.2 min on 32 vCPUs (Intel Xeon).", "VASP, vdW-DF-cx single point with band energies (18 atoms, 20 k-points, bands at 116 k-points): 12 min on 32 vCPUs (Intel Xeon).", "Together these used 11 vCPU-hours."]}}